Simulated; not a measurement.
{"formula": "Sc2CoRh5B2", "space_group": "P4/mbm", "property": "Bader charges", "method": {"name": "r²SCAN, with Bader's analysis of the density", "program": "our DFT code", "known_error": "In our tests on over 100 crystals, our DFT code's and VASP's mean charges of an element differed by 0.01 e in the median, and by about 0.3 e at most, in perchlorates, where our DFT code's match a calculation with all the electrons."}, "notes": ["Sites are numbered by element in the order of the structure's list, and are given only where an element's atoms differ by 0.05 e or more.", "A Bader charge is not an oxidation state: in a salt it's usually smaller, and in an alloy it also counts how the atoms share the space.", "Our own script averages the atoms' charges, and gives any maximum of the density on a bond between two like atoms of a non-metal or metalloid to those atoms.", "Electrons between the atoms, as in an electride, count as an atom's unless the density has a maximum there.", "The remaining notes are on the crystal's structure and ground state.", "r²SCAN can give a metal moments that are too large, or that the real one lacks, and can choose the wrong order."], "values": {"mean_charges_e": {"Sc": 1.65, "Co": 0.31, "Rh": -0.68, "B": -0.12}, "charges_of_unlike_sites_e": {"Rh1": -0.59, "Rh2": -0.7}, "mean_basin_volumes_Å3": {"Sc": 9.7, "Co": 11.6, "Rh": 16.9, "B": 7.4}}, "structure": {"cell": {"a": 9.225, "c": 3.064}, "sites": [["Sc", "4g", 0.1748, 0.6748, 0], ["Co", "2a", 0, 0, 0], ["Rh", "2c", 0, 0.5, 0.5], ["Rh", "8j", 0.0714, 0.2163, 0.5], ["B", "4g", 0.374, 0.874, 0]], "relaxed_in": "r²SCAN", "starting_structure": "a calculated one from the Alexandria database"}, "ground_state": {"method": "r²SCAN", "program": "our DFT code", "energy_above_hull_meV_per_atom": 0, "magnetic_order": "antiferromagnetic"}, "run_times": {"this_property": ["Our DFT code, r²SCAN single point with Bader charges (80 atoms, 96 k-points, spin-polarised): 3.9 min on 16 vCPUs (AMD EPYC)."]}}